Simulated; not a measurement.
{"formula": "Y2AuGe3", "space_group": "Fmmm", "property": "relaxed structure and formation energy", "method": {"name": "r²SCAN", "program": "our DFT code", "known_error": "On alloys and other crystals with few anions or none in our tests, it missed measured formation enthalpies by 0.05 eV per atom and volumes by 1.5% on average. Its competing phases and elements may have used any of our builds. Put on one zero, their energies agreed within 0.13 meV per atom in nine of ten, but about one magnetic run in fifty ended in another state."}, "notes": ["A learned potential took the relaxation's first steps, and DFT finished it. No distortion of lower symmetry was looked for, except any that an order of spins or orbitals brings, so the crystal may be unstable against one.", "The values with spin–orbit coupling rest on a further run, with no atom moved. All the others leave it out. In our tests on six compounds, our DFT code and VASP differed by 0.01 eV per atom on average in the coupling's effect on the formation energy.", "The hull is built from a list of measured and predicted phases of these elements, in the same method. Most of those were relaxed by a learned potential and then loosely by DFT, which in a few left the potential's cell as it was.", "In our tests the cohesive energies of 22 transition metals missed by 0.4 eV per atom on average, and a compound carries its elements' errors in proportion.", "The states at the Fermi level are averaged over about 0.1 eV.", "A label such as Y1 counts that element's sites, in the structure's order.", "The formation energy is relative to hcp Y (ferromagnetic in r²SCAN, unlike the real metal; the moments lower that metal by about 40 meV per Y atom), fcc Au and diamond Ge.", "Our list of phases has no other structure of this formula, so none was compared."], "values": {"formation_energy_eV_per_atom": -0.737, "energy_above_hull_meV_per_atom": 67, "cohesive_energy_eV_per_atom": 4.62, "band_gap_eV": 0.0, "states_at_fermi_level_per_eV_per_atom": 0.3, "unenhanced_sommerfeld_coefficient_mJ_per_K2_per_mol_of_atoms": 0.72, "density_g_per_cm3": 7.77, "volume_Å3_per_atom": 21.11, "magnetic_order": "none", "formation_energy_with_spin_orbit_eV_per_atom": -0.75, "band_gap_with_spin_orbit_eV": 0.0, "states_at_fermi_level_with_spin_orbit_per_eV_per_atom": 0.31, "dimensions_of_bonding": 3, "is_polar": false, "nearest_neighbours_Å": {"Ge–Ge": 2.42, "Au–Ge": 2.45, "Y–Ge": 3.14, "Y–Au": 3.18}, "neighbours": {"Y1": "4 Au at 3.18 Å and 8 Ge (4 at 3.19 and 4 at 3.20 Å)", "Y2": "10 Ge (2 at 3.14, 4 at 3.15 and 4 at 3.20 Å) and 2 Au at 3.23 Å", "Au": "3 Ge (2 at 2.45 and 1 at 2.46 Å) and 6 Y (4 at 3.18 and 2 at 3.23 Å)", "Ge1": "2 Ge at 2.43 Å, 1 Au at 2.46 Å and 6 Y (2 at 3.14 and 4 at 3.19 Å)", "Ge2": "2 Ge at 2.42 and 2.43 Å, 1 Au at 2.45 Å and 6 Y (2 at 3.15 and 4 at 3.20 Å)"}, "shortest_distances_of_other_pairs_Å": {"Y–Y": 4.0}, "lowest_mixture_of_other_formulas": [{"formula": "YAuGe", "space_group": "P6_3mc", "share_of_atoms": 0.5, "formation_energy_eV_per_atom": -0.919, "structure_is_from": "the Materials Project"}, {"formula": "Y3Ge5", "space_group": "Fdd2", "share_of_atoms": 0.444, "formation_energy_eV_per_atom": -0.774, "structure_is_from": "the Materials Project"}, {"formula": "Ge", "share_of_atoms": 0.056}], "energy_above_that_mixture_meV_per_atom": 67}, "structure": {"cell": {"a": 8.178, "b": 8.43, "c": 14.698}, "sites": [["Y", "8f", 0.25, 0.25, 0.25], ["Y", "8g", 0.2444, 0, 0], ["Au", "8i", 0, 0, 0.3325], ["Ge", "8i", 0, 0, 0.1651], ["Ge", "16m", 0, 0.2496, 0.4175]], "relaxed_in": "r²SCAN", "before_relaxation": {"source": "a guess, made by putting other elements into a known structure and scaling its cell", "space_group": "Fmmm", "cell": {"a": 8.243, "b": 8.461, "c": 14.606}, "sites": [["Y", "8f", 0.25, 0.25, 0.25], ["Y", "8g", 0.2418, 0, 0], ["Au", "8i", 0, 0, 0.3328], ["Ge", "8i", 0, 0, 0.1705], ["Ge", "16m", 0, 0.239, 0.4144]]}}, "notes_on_the_results": {"notes": ["No lower state came from starting with parallel spins."]}, "run_times": {"relaxation_and_ground_state": ["The learned potential PET-MAD, first guess at the structure, which DFT may not use (12 atoms): 10 s on 4 vCPUs (AMD EPYC).", "Our DFT code, r²SCAN single point, 4 runs (12 atoms): from 11 s (144 k-points, light settings) to 19 s (144 k-points, spin-polarised, light settings) on 4 vCPUs (AMD EPYC), summing to 61 s.", "Our DFT code, r²SCAN single point (12 atoms, 360 k-points): 10 s on 16 vCPUs (AMD EPYC).", "Our DFT code, r²SCAN relaxation (12 atoms, 189 k-points, 6 steps): 11 s on 16 vCPUs (AMD EPYC).", "Our DFT code, r²SCAN single point with band energies (12 atoms, 192 k-points, bands at 160 k-points): 20 s on 16 vCPUs (AMD EPYC).", "Our DFT code, r²SCAN single point with density of states (12 atoms, 75 k-points, 600-point k-mesh for the density of states): 10 s on 16 vCPUs (Intel Xeon).", "Our DFT code, r²SCAN+SOC single point with density of states (12 atoms, 75 k-points, 600-point k-mesh for the density of states): 26 s on 16 vCPUs (AMD EPYC).", "Together these used 25 vCPU-minutes."]}}